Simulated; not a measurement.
{"step": "Al(CH3CH(CH2)CH3)2(Me-amd)* → Al(CH3CH(CH2)CH3)2* + Me-amd*", "abbreviations": {"CH3CH(CH2)CH3": "isobutyl, C4H9", "Me-amd": "N,N'-dimethylacetamidinate, C4H9N2"}, "face": "IrAl(110)", "about": "Part of a network of reactions for the thermal atomic layer deposition of IrAl on itself. The slab was cut from the crystal at rev-vdW-DF2's lattice (a = 3.006 Å), and is 6.5 Å thick, with its lowest 50% of atoms held and Al and Ir outermost. In rev-vdW-DF2 it had the lowest surface energy, by only 1 to 3%, of 8 endings of 5 low-index faces that aren't polar, each in its smallest cell, at chemical potentials midway between those of the film's equilibria with its two neighbouring solids. In rev-vdW-DF2's tests of this slab with Cl, CO and an adatom, a finer k-mesh than the energies' moved an energy of adsorption by up to 0.04 eV (2.2%), a wider cell (where the site was the same) by 0.02 eV (1.0%), and more held layers by 0.08 eV (4.1%), where the percentages are of those energies' mean size.", "method": "Plane-wave PAW DFT in our DFT code. rev-vdW-DF2 made the structures and vibrations, from starts that learned potentials proposed, and r²SCAN+rVV10, optB88-vdW and RPBE are single points on those structures. optB88-vdW is close kin to rev-vdW-DF2, so their agreement shows little, and RPBE has no dispersion, so it binds large fragments too weakly. A star marks what is adsorbed. Each fragment is alone in its cell on a clean face, where a film that grows is crowded and rough. Energies are electronic, with no zero-point energy unless they say so. The slab is Al56Ir56, with its lowest 56 atoms held, in a cell of 1.79 nm² by 27.5 Å, with a dipole correction. Its k-mesh is 2×2 shifted for structures and 2×2 shifted for energies, which are extrapolated from a Gaussian smearing of 0.2 eV. Each energy had a search for lower electronic states. rev-vdW-DF2's also tested for a magnet, and the other methods have spin only where it found one. Wavenumbers are with the slab held still, so by the reduced mass the stretch of a bond to one of its atoms is too low, by up to about half where that atom is much the lighter. Reactants and products are each at their lowest found, and apart, from runs that aren't among those timed here. Free molecules and solids were relaxed in rev-vdW-DF2 too, in cells and meshes of their own, and each method has one cutoff for them and the slab. Atoms count as bonded within 1.22 times the sum of their covalent radii plus 0.1 Å, and hollows of different stacking aren't told apart.", "search": "The learned potential PET-MAD began 32 scans, and refined the lowest, which it also tried at 24 other places. Another learned potential climbed from 32 copies of the lowest tops. DFT tried 4 of the lowest paths, and a lower one may exist. Moves between sites and conformers are taken to be faster than the step. One calculator jumped between all these structures, which is the likely cause of any warning on its trajectory's energy.", "known_errors": ["Against 15 barriers of small molecules on Ru, Rh, Ir and NiAl, derived from measurements (three are those of functionals that match molecular beams, one of them RPBE), the mean absolute error was 0.41 eV (46% of the mean size) in rev-vdW-DF2, 0.50 (55%) in r²SCAN+rVV10, 0.35 (39%) in optB88-vdW and 0.16 (18%) in RPBE. On average rev-vdW-DF2 put the 7 from the gas 0.56 eV (77%) too low, the 5 splittings on the surface 0.29 eV (31%) too low and the 3 recombinations 0.28 eV (22%) too high. In rev-vdW-DF2, 29 differences between them of over 0.2 eV (0.87 on average) were 58% off, and 86% had the right sign. So rev-vdW-DF2 missed our pass mark (0.2 eV and 25%, with differences under 50% off and 85% right in sign). RPBE met it. Trends between faces are barely tested. No measured case had a halogen, a precursor or a large ligand, or was on Mo or a silicide.", "In all 26 whole reactions that were checked against tabulated enthalpies (of metal halides, carbonyls and RuO₄), all four methods put the way from the gaseous precursor to the film too far uphill, by a mean 1.6 to 1.9 eV a molecule (47% to 57% of the mean size). Their spread doesn't show this error, and how it's shared among the steps is unknown.", "A random 162 steps were searched again on PET-MAD alone, about three times as hard and from another seed. In rev-vdW-DF2 its top was over 0.1 eV lower (about 14% of a typical barrier) in 24, and that much higher in 11. Only 10 of the lower ones were converged saddles that lead to the products, and those were at most 0.5 eV lower.", "As a test of the program alone, VASP made r²SCAN+rVV10 single points on the same structures for 1099 steps of smaller fragments without spin. Its barriers differed from our DFT code's by a mean 0.004 eV (0.6% of their mean size), and by at most 0.03."], "outcome": "The top is a saddle that was converged on DFT's forces, with a negative curvature along its mode. DFT relaxations from its two sides gave the structures before and after it. Those could stop at 0.05 eV/Å, so either may be a shelf and no true minimum.", "top_above_the_reactants_eV": {"rev-vdW-DF2": 0.12, "r²SCAN+rVV10": 0.11, "optB88-vdW": 0.14, "RPBE": -0.05, "range": "0.19 eV, 181% of their mean size (0.03 eV without RPBE)"}, "top_above_the_free_molecule_eV": {"rev-vdW-DF2": -2.21, "r²SCAN+rVV10": -2.56, "optB88-vdW": -2.25, "RPBE": 0.03, "range": "2.59 eV, 147% of their mean size (0.35 eV without RPBE)", "signs": "too near zero to tell"}, "reaction_energy_eV": {"rev-vdW-DF2": -0.19, "r²SCAN+rVV10": -0.29, "optB88-vdW": -0.06, "RPBE": -0.2, "range": "0.23 eV, 124% of their mean size (0.23 eV without RPBE)", "signs": "agree"}, "rates": {"about": "By transition-state theory, at kT/h over the highest in free energy of the top and the two sides, with no tunnelling, diffusion or count of equivalent paths. Where two fragments meet, a constant is per site, and is to be multiplied by both coverages. The adsorbate's atoms vibrate harmonically on a rigid slab, with imaginary modes and those under 50 cm⁻¹ raised to that, which understates the entropy of what is loosely bound.", "°C": [200, 300, 400], "forward": {"rev-vdW-DF2_zero_point_change_to_the_top_eV": -0.03, "rev-vdW-DF2_prefactor_over_the_top_at_300_°C_per_s": "1.5e+13", "log10_rate_constant_per_s": {"rev-vdW-DF2": [12.1, 12.4, 12.5], "r²SCAN+rVV10": [12.2, 12.4, 12.6], "optB88-vdW": [11.9, 12.2, 12.3], "RPBE": [13.0, 13.1, 13.1], "range": [1.1, 0.9, 0.8], "range_without_RPBE": [0.3, 0.2, 0.3]}}, "backward": {"rev-vdW-DF2_zero_point_change_to_the_top_eV": 0.05, "rev-vdW-DF2_prefactor_over_the_top_at_300_°C_per_s": "2.2e+12", "log10_rate_constant_per_s": {"rev-vdW-DF2": [8.5, 9.2, 9.6], "r²SCAN+rVV10": [7.5, 8.4, 9.0], "optB88-vdW": [9.7, 10.2, 10.5], "RPBE": [9.2, 9.8, 10.2], "range": [2.2, 1.8, 1.5], "range_without_RPBE": [2.2, 1.8, 1.5]}}, "from_the_gas": {"about": "Of an ideal gas that is trapped at every collision, and then either leaves or takes this step, on 15 sites a nm².", "collisions_per_site_and_s_at_10_Pa": [5400.0, 4900.0, 4500.0], "log10_chance_per_collision": {"rev-vdW-DF2": [0.0, 0.0, 0.0], "r²SCAN+rVV10": [0.0, 0.0, 0.0], "optB88-vdW": [0.0, 0.0, 0.0], "RPBE": [-9.7, -9.4, -9.1], "range": [9.7, 9.4, 9.1], "range_without_RPBE": [0.0, 0.0, 0.0]}}}, "in_rev-vdW-DF2": {"apart": {"Al(CH3CH(CH2)CH3)2(Me-amd)*": "Al to 1 Al and 1 Ir; N to 1 Al; N to 1 Ir", "Al(CH3CH(CH2)CH3)2*": "Al to 1 Ir", "Me-amd*": "N to 1 Ir (×2)"}, "along_the_path": {"before": {"eV_against_the_top_on_the_structures_mesh": -0.11, "parting_Al1–N32_Å": 2.22, "bonded": "Al to 1 Al and 1 Ir; N to 1 Al; N to 1 Ir"}, "top": {"eV_against_the_top_on_the_structures_mesh": 0.0, "parting_Al1–N32_Å": 3.56, "bonded": "Al to 1 Ir; N to 1 Al; N to 1 Ir"}, "after": {"eV_against_the_top_on_the_structures_mesh": -0.06, "parting_Al1–N32_Å": 3.94, "bonded": "Al to 1 Ir; N to 1 Al and 1 Ir; N to 1 Ir"}}, "at_the_top": {"bonds_to_the_slab_Å": {"Al1–Ir(s)": [2.44], "N32–Al(s)": [1.99], "N38–Ir(s)": [2.11]}, "own_bonds_Å": {"Al1–C2": 2.01, "C2–C5": 1.53, "C5–H6": 1.15, "C5–C7": 1.53, "C5–C11": 1.53, "Al1–C15": 1.99, "C15–C18": 1.54, "C18–C20": 1.53, "C18–C24": 1.53, "C28–N32": 1.47, "N32–C33": 1.36, "C33–C34": 1.51, "C33–N38": 1.32, "N38–C39": 1.46}, "bader_charge_e": 0.06, "bader_charges_e": {"Al1": 2.1, "C2": -0.64, "C5": 0.06, "C7": 0.02, "C11": 0.02, "C15": -0.68, "C18": 0.09, "C20": 0.02, "C24": 0.03, "C28": 0.3, "N32": -1.3, "C33": 1.0, "C34": 0.02, "N38": -1.09, "C39": 0.31}, "work_function_eV": {"clean": 5.18, "with_it": 4.26}, "d_band_centre_of_the_bonded_atoms_when_clean_eV": -1.7, "largest_move_of_a_slab_atom_Å": 0.17, "wavenumbers_cm-1": "9 37 43 45 59 71 80 83 90 106 112 123 125 130 151 173 192 206 218 234 237 246 252 254 271 285 289 319 338 345 376 377 380 417 432 452 528 557 564 605 619 634 650 797 808 810 883 898 929 931 938 939 957 974 995 1004 1023 1023 1048 1080 1091 1101 1115 1126 1140 1141 1145 1155 1160 1184 1226 1243 1298 1307 1332 1341 1342 1356 1360 1360 1375 1377 1381 1403 1411 1416 1420 1427 1430 1434 1439 1440 1442 1443 1449 1451 1454 1463 1510 2280 2847 2878 2880 2884 2891 2903 2904 2912 2920 2926 2928 2932 2949 2952 2961 2976 2978 2980 2986 2990 2992 2994 2998 2998 3027 3061", "structure_Å": "Al1 0.00 0.00 2.28; C2 1.73 0.11 3.29; H3 1.55 0.02 4.38; H4 2.36 -0.76 3.01; C5 2.50 1.40 3.03; H6 2.57 1.53 1.88; C7 3.95 1.36 3.51; H8 4.49 0.50 3.09; H9 3.99 1.28 4.61; H10 4.50 2.28 3.21; C11 1.77 2.63 3.55; H12 0.75 2.71 3.12; H13 2.30 3.56 3.31; H14 1.66 2.57 4.65; C15 -1.69 0.17 3.32; H16 -2.35 -0.70 3.13; H17 -2.22 1.02 2.84; C18 -1.60 0.43 4.84; H19 -0.83 1.20 5.02; C20 -1.19 -0.83 5.59; H21 -0.23 -1.23 5.22; H22 -1.07 -0.64 6.67; H23 -1.95 -1.62 5.47; C24 -2.93 0.97 5.39; H25 -3.74 0.24 5.23; H26 -2.87 1.17 6.47; H27 -3.22 1.90 4.88; C28 -1.18 -3.65 2.76; H29 -2.02 -3.25 2.16; H30 -1.42 -4.70 3.02; H31 -1.13 -3.05 3.68; N32 0.05 -3.54 1.96; C33 1.23 -3.70 2.62; C34 1.22 -4.11 4.07; H35 1.11 -3.24 4.74; H36 0.37 -4.78 4.27; H37 2.14 -4.64 4.34; N38 2.37 -3.51 1.98; C39 3.60 -3.41 2.76; H40 3.43 -3.05 3.78; H41 4.12 -4.39 2.81; H42 4.28 -2.70 2.25; Ir(s) 0.04 -0.09 -0.16; Al(s) 0.02 -2.67 0.17; Ir(s) 2.52 -3.59 -0.12"}}, "notes": ["Whatever has over nine atoms other than H is in a wider cell than the rest. Each energy is taken against its own cell's clean slab.", "No barrier was sought between the gas and its adsorbed state.", "In RPBE the top lies below the reactants or the products, so the barrier is only the rise to the higher of those."], "doubts": ["Some of these results are doubtful; see the notes after them."], "notes_on_the_results": {"doubts": ["On a rigid slab the saddle has no imaginary mode, so its lowest one is left out of the rates."]}, "run_times": ["a search for a fragment's poses with the learned potential PET-MAD (154 atoms): 2,173 s on 16 vCPUs (Intel Xeon).", "a search for a step's saddles with the learned potential PET-MAD (154 atoms): 1,378 s on 16 vCPUs (Intel Xeon).", "rev-vdW-DF2 search for a saddle and its ends in our DFT code, with the learned potential PET-MAD choosing the steps (154 atoms): 4,641 s on 16 vCPUs (Intel Xeon).", "rev-vdW-DF2 relaxation of a slab in our DFT code (112 atoms): 81 s on 16 vCPUs (AMD EPYC).", "rev-vdW-DF2 single point on a slab in our DFT code, with a search for lower electronic states, 3 runs (112 to 154 atoms): 55 to 534 s each on 16 vCPUs (AMD EPYC).", "r²SCAN+rVV10 single point on a slab in our DFT code, with a search for lower electronic states, 2 runs (112 to 154 atoms): 194 to 202 s each on 16 vCPUs (AMD EPYC).", "optB88-vdW single point on a slab in our DFT code, with a search for lower electronic states, 2 runs (112 to 154 atoms): 68 to 88 s each on 16 vCPUs (AMD EPYC).", "RPBE single point on a slab in our DFT code, with a search for lower electronic states, 2 runs (112 to 154 atoms): 48 to 49 s each on 16 vCPUs (AMD EPYC).", "searches for saddles and their ends with a learned potential, and not DFT (154 atoms): 39 s on one shared H100.", "rev-vdW-DF2 force constants of an adsorbate by finite differences in our DFT code, 7 runs (154 atoms): 961 to 4,505 s each on 16 vCPUs (AMD EPYC, Intel Xeon)."]}